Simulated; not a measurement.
{"formula": "V2O3F", "space_group": "C2", "property": "Bader charges", "method": {"name": "r²SCAN+U (U = 1 eV on V), with Bader's analysis of the density", "program": "our DFT code", "known_error": "In our tests on over 100 crystals, our DFT code's and VASP's mean charges of an element differed by 0.01 e in the median, and by about 0.3 e at most, in perchlorates, where our DFT code's match a calculation with all the electrons."}, "notes": ["Sites are numbered by element in the order of the structure's list, and are given only where an element's atoms differ by 0.05 e or more.", "A Bader charge is not an oxidation state: in a salt it's usually smaller, and in an alloy it also counts how the atoms share the space.", "Our own script averages the atoms' charges, and gives any maximum of the density on a bond between two like atoms of a non-metal or metalloid to those atoms.", "The remaining notes are on the crystal's structure and ground state.", "In our tests on oxides, the gap in r²SCAN with a U missed measured ones by 0.5 eV on average, and was about as often too wide as too narrow.", "r²SCAN+U can choose the wrong magnetic order, or give one to a crystal that really has none."], "values": {"mean_charges_e": {"V": 2.12, "O": -1.16, "F": -0.77}, "charges_of_unlike_sites_e": {"V1": 2.19, "V2": 2.19, "V3": 2.05, "V4": 2.05, "V5": 2.19, "O1": -1.15, "O2": -1.12, "O3": -1.17, "O4": -1.16, "O5": -1.16, "O6": -1.17, "O7": -1.14}, "mean_basin_volumes_Å3": {"V": 7.4, "O": 12.1, "F": 11.6}}, "structure": {"cell": {"a": 8.665, "b": 6.707, "c": 8.656, "beta": 93.16}, "sites": [["V", "2a", 0, 0, 0], ["V", "2b", 0, 0.413, 0.5], ["V", "4c", 0.1248, 0.9582, 0.6256], ["V", "4c", 0.1251, 0.4578, 0.1249], ["V", "4c", 0.2496, 0.414, 0.7503], ["O", "2a", 0, 0.262, 0], ["O", "2b", 0, 0.1529, 0.5], ["O", "4c", 0.0282, 0.4587, 0.7217], ["O", "4c", 0.0281, 0.951, 0.2215], ["O", "4c", 0.2215, 0.9569, 0.0281], ["O", "4c", 0.223, 0.4526, 0.5279], ["O", "4c", 0.2471, 0.1504, 0.7498], ["F", "2a", 0, 0.66, 0], ["F", "2b", 0, 0.7545, 0.5], ["F", "4c", 0.2522, 0.7522, 0.7496]], "relaxed_in": "r²SCAN+U (U = 1 eV on V)", "starting_structure": "a calculated one from the Materials Project"}, "ground_state": {"method": "r²SCAN+U", "program": "our DFT code", "energy_above_hull_meV_per_atom": 2, "magnetic_order": "ferromagnetic"}, "run_times": {"this_property": ["Our DFT code, r²SCAN+U single point with Bader charges (24 atoms, 180 k-points, spin-polarised): 2.6 min on 16 vCPUs (Intel Xeon)."]}}